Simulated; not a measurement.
{"material": "amorphous Si₇₀B₁₅La₁₅ oxide", "nominal_atomic_percent": {"B": 5.26, "La": 5.26, "O": 64.91, "Si": 24.56}, "how_its_cells_were_made": "The learned potential PET-MAD-S 1.6 cooled 6 melts of about 98 atoms (starting temperature 4100 to 4400 K) at 110 to 120 K/ps, with its pressure corrected to DFT's, to 45% of their starting temperature, and then to 300 K in a few ps. VASP, in r²SCAN+rVV10 without spin, then relaxed each glass's atoms and volume at 0 K. Springs kept the hot anions from pairing. So fast a quench leaves more disorder than a real glass has, and the composition may really crystallise or unmix.", "cell": "Number 1 of 6. One cell's values scatter about the glass's.", "atoms_in_the_cell": {"B": 5, "La": 5, "O": 63, "Si": 24}, "structure": {"method": "A learned potential's quench, last relaxed in r²SCAN+rVV10 by our DFT code.", "cubic_cell_side_angstrom": 11.202, "positions_angstrom": {"B": [[1.69, 3.18, 11.18], [10.49, 10.06, 1.58], [7.33, 8.1, 7.95], [5.04, 1.57, 6.52], [6.99, 4.28, 7.31]], "La": [[6.46, 0.88, 2.97], [11.13, 8.71, 9.82], [10.07, 1.09, 4.74], [9.42, 6.86, 1.74], [5.79, 4.52, 1.4]], "O": [[7.01, 9.42, 8.27], [6.26, 2.15, 0.91], [6.02, 4.35, 8.26], [3.71, 8.97, 0.93], [1.02, 5.49, 9.23], [10.82, 2.17, 6.6], [1.96, 2.03, 5.48], [10.44, 10.13, 5.46], [7.73, 1.16, 5.04], [8.62, 0.31, 7.34], [0.42, 1.7, 2.49], [3.53, 4.36, 8.98], [9.91, 4.1, 9.5], [7.26, 9.92, 5.62], [0.39, 4.06, 4.97], [2.06, 8.32, 10.18], [2.22, 2.16, 0.68], [9.01, 8.33, 4.08], [10.05, 6.52, 8.34], [4.36, 2.42, 7.35], [2.49, 6.41, 4.37], [6.53, 0.15, 10.24], [7.2, 5.55, 4.96], [8.21, 7.71, 6.96], [9.01, 1.52, 2.56], [10.34, 6.41, 10.85], [9.01, 3.69, 4.73], [2.66, 8.81, 3.25], [10.08, 1.47, 9.2], [4.98, 5.92, 3.6], [10.62, 10.16, 2.95], [1.41, 4.42, 0.55], [2.21, 10.99, 1.87], [3.29, 6.36, 0.34], [10.24, 5.43, 3.17], [6.43, 6.06, 11.1], [4.61, 1.54, 5.19], [9.92, 5.97, 5.78], [4.7, 7.84, 10.0], [6.0, 0.72, 6.98], [7.87, 2.5, 10.1], [7.57, 10.12, 2.96], [8.13, 5.01, 7.45], [3.61, 3.97, 4.8], [5.22, 2.47, 9.84], [6.56, 3.42, 3.49], [10.44, 8.87, 0.95], [3.06, 1.98, 3.13], [0.33, 7.95, 4.12], [8.89, 10.37, 9.73], [10.97, 10.34, 8.3], [10.14, 2.59, 0.37], [7.23, 6.14, 2.43], [3.18, 4.79, 2.36], [6.8, 3.44, 6.24], [4.64, 10.64, 2.81], [1.62, 3.88, 7.29], [1.36, 6.73, 2.05], [1.51, 3.01, 9.84], [6.42, 7.99, 4.21], [10.46, 0.02, 0.84], [7.07, 8.72, 10.78], [6.85, 7.1, 8.74]], "Si": [[6.51, 6.46, 3.83], [3.39, 9.88, 2.23], [6.49, 1.76, 10.57], [2.23, 5.6, 1.28], [7.55, 9.16, 4.21], [1.92, 4.21, 8.82], [9.7, 0.05, 8.53], [9.02, 6.29, 7.07], [6.23, 7.37, 10.23], [4.77, 3.39, 8.58], [7.39, 0.19, 6.29], [3.53, 5.28, 3.89], [3.38, 7.93, 10.94], [0.85, 3.04, 6.17], [10.61, 5.54, 9.54], [10.2, 4.84, 4.64], [9.49, 2.65, 10.08], [10.44, 9.14, 4.25], [7.31, 10.0, 9.79], [1.98, 1.37, 2.07], [3.3, 2.37, 4.67], [1.73, 7.53, 3.46], [10.23, 1.48, 1.56], [7.39, 3.91, 4.78]]}}, "density": {"method": "The volume that VASP's r²SCAN+rVV10 gave after the learned potential's quench.", "known_error": "It was 4% from the measured density (root mean square) in 45 oxide glasses and dense films.", "g_per_cm3": 2.87}, "thermal_conductivity": {"method": "Calculated by the harmonic theory of Allen and Feldman, in r²SCAN+rVV10 without spin, by our plane-wave PAW DFT code. That relaxed the cell's atoms again at its volume, to 0.003 eV/Å, and found its force constants by perturbation theory, at 500 eV and Γ. They were interpolated to 4×4×4 wavevectors, with the long-ranged forces of the Born charges. A mode's diffusivity sums its couplings to the others by the heat flux, and we gave that sum's delta function a Gaussian's standard deviation of 1.5 meV, which is four spacings of the lower half of the modes. The modes have Bose–Einstein statistics, and the structure is frozen at every temperature. Anharmonicity, the long free paths of sound waves, any electrons' heat and a film's interfaces are left out.", "known_error": "It usually reads low, and it failed its check on films. For about 55 bulk oxide glasses at room temperature, it gave a median 0.8 of the measured value, and 0.65 to 1.1 for eight in ten. About a quarter of those were measured as diffusivities, which we multiplied by our own heat capacities. For 19 oxide and nitride films the median was 0.8 too, but that range was 0.5 to 1.6, and it predicted the changes between one laboratory's films no better than assuming none. In–Zn and In–Ga–Zn oxides read 0.45 to 0.75, and no oxide of Hf or Zr could be checked. Other temperatures are nearly unchecked, and the cold values can be much lower still, as Si₃N₄'s was at 100 K.", "cautions": ["Some of these results are doubtful; see the notes after them."], "at_300_k_w_per_m_k": 0.673, "along_x_y_and_z_at_300_k_w_per_m_k": [0.685, 0.733, 0.601], "by_temperature_w_per_m_k": {"100 K": 0.342, "150 K": 0.467, "200 K": 0.556, "250 K": 0.622, "300 K": 0.673, "400 K": 0.745, "500 K": 0.791, "600 K": 0.822}, "notes_on_the_results": {"cautions": ["In this cell, some interpolated modes away from Γ are imaginary, and are left out."]}}, "dielectric_response": {"method": "Perturbation theory in r²SCAN+rVV10 by our DFT code, on a shifted 2×2×2 mesh, with the ions' part from the harmonic modes at Γ. One soft mode can dominate that part in a cell.", "known_error": "These weren't themselves checked against measurements. In 356 oxide cells both constants were a median 2% above those of a method in VASP, whose static constant erred by about 25% against measured oxides. That one was 1.6 to 1.8 times too high for five of nine films with much La or Zr, and only 0.4 to 0.6 of the four highest measured constants, those of Nb₂O₅, SrTa₂O₆, LaLuO₃ and a bismuth borate.", "electronic_dielectric_constant": 2.43, "static_dielectric_constant": 5.68, "mean_born_charges_e": {"B": 2.22, "La": 3.79, "O": -1.72, "Si": 3.26}}, "run_times": ["r²SCAN+rVV10 relaxation, perturbation theory with a field and Allen–Feldman sums in our DFT code (97 atoms): 411 s on 16 vCPUs (AMD EPYC)."]}